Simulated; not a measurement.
{"property": "hyperfine couplings of a paramagnetic defect, as ESR and ENDOR would see them", "host": "bixbyite In₂O₃", "formula": "In2O3", "defect": "Ga on a site of In next to an interstitial O", "symbol": "Ga_In–O_i", "charge": 1, "spin_S": "1/2", "lies_on": "site 2 of In's 2 kinds (6 O at a mean 2.19 Å in the crystal)", "method": "Every coupling is calculated by DFT, and not measured, in the plane-wave PAW program VASP 6.6.1 (a patched build), with the tensors as in Szász, Hornos, Marsman and Gali (Phys. Rev. B 88, 075202). Each is under its method's name: the screened hybrid HSE06; DD-PBE0, an unscreened hybrid with a share of 1/ε∞ = 0.232 of exact exchange (with ε∞ from r²SCAN in our DFT code); the meta-GGA r²SCAN; or the GGA PBEsol. With less exact exchange a trapped carrier tends to spread further. The cell has 160 sites, on r²SCAN's lattice from our DFT code, with the Γ point alone, a cutoff of 405 eV and the PAW files Ga_d_GW, In_d and O. The starting structure and the spin came from an earlier search over sites, shapes and spins, in r²SCAN and HSE06 in our DFT code. HSE06 relaxed it at that spin, aiming at forces under 0.05 eV/Å. Each method was then made self-consistent at that one structure and spin, from HSE06's orbitals. The contact term includes VASP's perturbative term for the core's polarisation at O, which VASP finds with a GGA's potential in every method. It leaves out the frozen core's polarisation at Ga and In. The calculation is scalar-relativistic, with no spin–orbit coupling, and so has no g shift and no orbital term. It has no vibrations either. Nuclear spins, moments and abundances are from EasySpin's table, after Stone (IAEA INDC(NDS)-0658 and 0650).", "lab_check": "For nuclei other than transition-metal guests' own, the method passed its check against 73 measured couplings of 45 centres: HSE06's median error in a coupling's size was 7%, with 65 within 30%. DD-PBE0's was 7%, r²SCAN's 10% and PBEsol's 19%. HSE06's median error in 16 measured quadrupole couplings' sizes was 8%, and 58 of 71 centres had the point group of their source's model. Signs weren't checked, and many of the measured values were read from abstracts or from others' tables. Another 8 measured centres have no finished calculation.", "known_error": "In tests in HSE06 on a few centres, the largest coupling of the atom with the most spin changed by up to 7% in a cell twice as large (5 centres, in SiC, AlN, Si₃N₄ and HfO₂), by up to 3% with a higher cutoff and finer grids (9 centres), and by under 1% when relaxed further (10). In the first two of those tests, weaker couplings changed by up to 11% and 6%. All of those were at the Γ point. For five more centres in smaller cells of InGaZnO₄, In₂O₃ and ZnO, three of them at a mean-value point, the higher cutoff and finer grids changed none by over 4%. In narrower gaps the spin reaches further, and the errors are larger: for Se⁺ in Si, in PBEsol, 512 sites on a mesh changed the nearest Si's coupling by about 20%, and a weaker one by over a factor of two. Each PAW file was tested on a few small radicals or free ions, against all-electron X2C in PySCF in the same functional, with the coupling's operator by our own code. Each isotope below has VASP's error in a for the worst test with s-like spin, and for the worst with pure p or d spin, whose a comes from polarisation alone, where there was such a test. Those errors are percentages of the all-electron HSE06 value, and a positive one lies on the side away from zero. With p or d spin, much of r²SCAN's and PBEsol's difference from HSE06 in a is this error in the core's treatment, so b and the atoms' spins compare the functionals more fairly. The field gradients weren't tested in that way. Quadrupole couplings of B, Zn, Ga, Ge and In may be somewhat off. Searching 61 defects again, with three times the random moves, found a lower state at 7 of their 183 stable charges (4%).", "definitions": "Couplings are for H = S·A·I, with the state's whole spin S, and include the sign of the isotope's magnetic moment. The isotropic part a is the contact term. The axial part b is half of the dipolar principal value of largest size, so an axial tensor has a + 2b along its axis and a − b across it. At g = 2, 28.0 MHz splits a line by 1 mT. Vzz is the electric field gradient's principal value of largest size, and η is |Vxx − Vyy|/|Vzz|. In the methods other than HSE06, b and Vzz are from the principal values whose axes lie nearest to HSE06's. An atom's spin is the net spin, in electrons, of all the space that is nearer to it than to any other atom, so a vacancy's is shared among its neighbours. The parts by angular momentum are those within its PAW sphere, which misses much of a diffuse orbital and can take in some of a neighbour's. Places are in Å from the defect's middle. They and the axes are in the Cartesian frame of the primitive cell below. A small v is a vacancy.", "structure_in_HSE06": {"in_words": "One O lies between the sites, with 1 O at 1.32 Å, 1 Ga at 2.01 Å and 1 In at 2.43 Å. One Ga lies 0.36 Å from a 6-fold site of In, with 6 O at 1.90 to 2.21 Å. Those two atoms are 2.01 Å apart.", "atoms_as_element_x_y_z_spin": ["O -0.69 -0.03 -0.72 0.56", "Ga 0.69 0.03 0.72 0.00", "O -1.51 0.99 -0.93 0.36", "O 2.02 0.86 1.81 0.00", "O 1.61 -1.31 -0.35 0.00", "O -0.50 -1.33 1.49 0.02", "O -0.62 1.34 1.76 0.00", "O 1.52 1.36 -0.84 0.02", "In -2.19 -0.29 -2.63 0.00", "O -3.04 -1.30 -0.94 0.01", "In 0.20 2.43 -2.10 0.00", "O -0.65 1.00 -3.53 0.01"]}, "spin_on_all_atoms_by_element": {"HSE06": {"Ga": -0.01, "In": 0.0, "O": 1.01}, "DD-PBE0": {"Ga": -0.01, "In": 0.0, "O": 1.0}, "r²SCAN": {"Ga": -0.01, "In": 0.0, "O": 1.01}, "PBEsol": {"Ga": 0.0, "In": 0.01, "O": 1.0}}, "isotopes": {"¹⁷O": {"I": "5/2", "γ/2π_MHz/T": -5.774, "Q_barn": -0.0256, "natural_abundance_percent": 0.038, "tests_on_radicals": {"with s-like spin": {"all_electron_a_in_HSE06_MHz": -275, "VASP's_error_percent": {"HSE06": 3, "r²SCAN": 15, "PBEsol": 6}}, "with pure p spin": {"all_electron_a_in_HSE06_MHz": -58.8, "VASP's_error_percent": {"HSE06": 5, "r²SCAN": 69, "PBEsol": 19}}, "VASP's_error_in_b_in_HSE06_percent": 2}}, "⁶⁹Ga": {"I": "3/2", "γ/2π_MHz/T": 10.248, "Q_barn": 0.171, "natural_abundance_percent": 60.108, "tests_on_radicals": {"with s-like spin": {"all_electron_a_in_HSE06_MHz": 1783, "VASP's_error_percent": {"HSE06": -1, "r²SCAN": -3, "PBEsol": 0}}, "with pure p spin": {"all_electron_a_in_HSE06_MHz": -310, "VASP's_error_percent": {"HSE06": 22, "r²SCAN": 31, "PBEsol": 5}}, "VASP's_error_in_b_in_HSE06_percent": -2}}, "¹¹⁵In": {"I": "9/2", "γ/2π_MHz/T": 9.386, "Q_barn": 0.77, "natural_abundance_percent": 95.71, "tests_on_radicals": {"with s-like spin": {"all_electron_a_in_HSE06_MHz": 3007, "VASP's_error_percent": {"HSE06": -3, "r²SCAN": 0, "PBEsol": 1}}, "with pure p spin": {"all_electron_a_in_HSE06_MHz": -489, "VASP's_error_percent": {"HSE06": -3, "r²SCAN": 2, "PBEsol": -2}}, "VASP's_error_in_b_in_HSE06_percent": 0}}}, "about_the_shells": "No symmetry was imposed on the runs. The approximate point group has those of the crystal's operations that keep the nearby atoms within 0.07 Å (0.2 Å in a flexible network, if its bonds match), and the main spins and their couplings within 15%, in HSE06 or on a mesh if one was run. Spins and tensors are averaged over it, since the supercell and its k-point often have less symmetry than the defect. Where they split like nuclei by more than that, the group found is too low. A shell is the nuclei of one element that lie about as far from the defect's middle and whose principal values match within about 5% of the largest, by symmetry or by chance. Its values are their mean, and its place, neighbours and axis are those of one of them. Only the defect's own atoms, those with the most spin and the most strongly coupled are given, and none that lies nearly as close to the defect's image in the next cell. The values are for one frozen structure, whose spin can be gathered on fewer atoms than ESR finds. A real centre that hops or tunnels between like distortions shows their average, and one on another of the host's sites may differ.", "approximate_point_group": "C1", "shells": [{"nucleus": "¹⁷O", "count": 1, "role": "the defect's own and the one with the most spin in HSE06", "place_Å": "-0.69 -0.03 -0.72", "neighbours": "1 O at 1.32 Å, 1 Ga at 2.01 Å and 1 In at 2.43 Å", "spin_on_each_atom": {"HSE06": 0.562, "DD-PBE0": 0.559, "r²SCAN": 0.521, "PBEsol": 0.476}, "spin_in_its_sphere_in_HSE06": {"s": 0.01, "p": 0.477}, "isotropic_a_MHz": {"HSE06": -49.8, "DD-PBE0": -47.2, "r²SCAN": -72.6, "PBEsol": -22.1}, "core's_part_of_a_in_HSE06_MHz": 83.3, "axial_b_MHz": {"HSE06": -99.7, "DD-PBE0": -99.1, "r²SCAN": -93.0, "PBEsol": -82.3}, "principal_values_in_HSE06_MHz": [-249, 51.4, 48.4], "axis_of_b_in_HSE06": "0.68 0.45 -0.57", "quadrupole_coupling_eQVzz/h_MHz": {"HSE06": 14.5, "DD-PBE0": 14.4, "r²SCAN": 13.8, "PBEsol": 12.5}, "η_in_HSE06": 0.87}, {"nucleus": "⁶⁹Ga", "count": 1, "role": "the defect's own", "place_Å": "0.69 0.03 0.72", "from_the_nearest_atom_with_the_most_spin_Å": 2.01, "neighbours": "6 O at 1.90 to 2.21 Å", "spin_on_each_atom": {"HSE06": -0.005, "DD-PBE0": -0.005, "r²SCAN": -0.006, "PBEsol": -0.004}, "spin_in_its_sphere_in_HSE06": {"s": -0.002, "p": -0.004, "d": -0.001}, "isotropic_a_MHz": {"HSE06": -32.9, "DD-PBE0": -32.6, "r²SCAN": -39.9, "PBEsol": -37.9}, "axial_b_MHz": {"HSE06": -0.69, "DD-PBE0": -0.68, "r²SCAN": -0.9, "PBEsol": -0.7}, "principal_values_in_HSE06_MHz": [-34.3, -32.6, -31.9], "axis_of_b_in_HSE06": "0.09 -0.63 0.77", "quadrupole_coupling_eQVzz/h_MHz": {"HSE06": 26.1, "DD-PBE0": 26.1, "r²SCAN": 24.8, "PBEsol": 24.0}, "η_in_HSE06": 0.69}, {"nucleus": "¹⁷O", "count": 1, "place_Å": "-1.51 0.99 -0.93", "from_the_nearest_atom_with_the_most_spin_Å": 1.32, "neighbours": "1 O at 1.32 Å and 2 In at 2.23 Å", "spin_on_each_atom": {"HSE06": 0.362, "DD-PBE0": 0.362, "r²SCAN": 0.344, "PBEsol": 0.331}, "spin_in_its_sphere_in_HSE06": {"s": 0.006, "p": 0.297}, "isotropic_a_MHz": {"HSE06": -33.8, "DD-PBE0": -32.0, "r²SCAN": -47.9, "PBEsol": -15.0}, "core's_part_of_a_in_HSE06_MHz": 52.9, "axial_b_MHz": {"HSE06": -65.6, "DD-PBE0": -65.5, "r²SCAN": -61.8, "PBEsol": -56.9}, "principal_values_in_HSE06_MHz": [-165, 33.8, 29.8], "axis_of_b_in_HSE06": "0.69 0.44 -0.58", "quadrupole_coupling_eQVzz/h_MHz": {"HSE06": -14.4, "DD-PBE0": -14.4, "r²SCAN": -14.5, "PBEsol": -13.6}, "η_in_HSE06": 0.75}, {"nucleus": "¹¹⁵In", "count": 1, "place_Å": "-2.05 2.50 0.62", "from_the_nearest_atom_with_the_most_spin_Å": 3.17, "neighbours": "6 O at 2.09 to 2.23 Å", "spin_on_each_atom": {"HSE06": 0.0, "DD-PBE0": 0.0, "r²SCAN": 0.0, "PBEsol": 0.0}, "spin_in_its_sphere_in_HSE06": {"s": -0.001, "p": -0.001, "d": 0.001}, "isotropic_a_MHz": {"HSE06": -21.0, "DD-PBE0": -20.6, "r²SCAN": -27.6, "PBEsol": -23.6}, "axial_b_MHz": {"HSE06": 0.83, "DD-PBE0": 0.86, "r²SCAN": 0.59, "PBEsol": 0.93}, "principal_values_in_HSE06_MHz": [-22.2, -21.4, -19.3], "axis_of_b_in_HSE06": "-0.10 0.82 0.56", "quadrupole_coupling_eQVzz/h_MHz": {"HSE06": 178, "DD-PBE0": 177, "r²SCAN": 166, "PBEsol": 167}, "η_in_HSE06": 0.11}, {"nucleus": "¹⁷O", "count": 1, "place_Å": "-0.50 -1.33 1.49", "from_the_nearest_atom_with_the_most_spin_Å": 2.57, "neighbours": "1 Ga at 1.96 Å and 3 In at 2.18 to 2.29 Å", "spin_on_each_atom": {"HSE06": 0.024, "DD-PBE0": 0.025, "r²SCAN": 0.038, "PBEsol": 0.045}, "spin_in_its_sphere_in_HSE06": {"s": 0.001, "p": 0.022}, "isotropic_a_MHz": {"HSE06": -5.35, "DD-PBE0": -5.18, "r²SCAN": -7.47, "PBEsol": -4.36}, "core's_part_of_a_in_HSE06_MHz": 3.67, "axial_b_MHz": {"HSE06": -4.61, "DD-PBE0": -4.67, "r²SCAN": -6.8, "PBEsol": -7.51}, "principal_values_in_HSE06_MHz": [-14.6, -0.79, -0.68], "axis_of_b_in_HSE06": "0.25 -0.34 0.91", "quadrupole_coupling_eQVzz/h_MHz": {"HSE06": 2.15, "DD-PBE0": 2.14, "r²SCAN": 2.15, "PBEsol": 2.09}, "η_in_HSE06": 0.96}, {"nucleus": "¹¹⁵In", "count": 1, "place_Å": "0.20 2.43 -2.10", "from_the_nearest_atom_with_the_most_spin_Å": 2.96, "neighbours": "5 O at 2.07 to 2.20 Å", "spin_on_each_atom": {"HSE06": 0.002, "DD-PBE0": 0.003, "r²SCAN": 0.003, "PBEsol": 0.004}, "spin_in_its_sphere_in_HSE06": {"d": 0.003}, "isotropic_a_MHz": {"HSE06": -9.24, "DD-PBE0": -9.03, "r²SCAN": -14.0, "PBEsol": -3.42}, "axial_b_MHz": {"HSE06": 2.63, "DD-PBE0": 2.7, "r²SCAN": 2.67, "PBEsol": 3.17}, "principal_values_in_HSE06_MHz": [-12.3, -11.5, -3.98], "axis_of_b_in_HSE06": "0.58 0.67 -0.46", "quadrupole_coupling_eQVzz/h_MHz": {"HSE06": -141, "DD-PBE0": -141, "r²SCAN": -132, "PBEsol": -132}, "η_in_HSE06": 0.82}, {"nucleus": "¹⁷O", "count": 1, "place_Å": "1.52 1.36 -0.84", "from_the_nearest_atom_with_the_most_spin_Å": 2.61, "neighbours": "3 In at 2.11 to 2.26 Å and 1 Ga at 2.21 Å", "spin_on_each_atom": {"HSE06": 0.02, "DD-PBE0": 0.021, "r²SCAN": 0.032, "PBEsol": 0.038}, "spin_in_its_sphere_in_HSE06": {"p": 0.018}, "isotropic_a_MHz": {"HSE06": -1.68, "DD-PBE0": -1.61, "r²SCAN": -3.96, "PBEsol": -2.01}, "core's_part_of_a_in_HSE06_MHz": 3.02, "axial_b_MHz": {"HSE06": -4.23, "DD-PBE0": -4.3, "r²SCAN": -5.84, "PBEsol": -6.35}, "principal_values_in_HSE06_MHz": [-10.1, 2.89, 2.21], "axis_of_b_in_HSE06": "0.57 0.80 -0.17", "quadrupole_coupling_eQVzz/h_MHz": {"HSE06": -1.99, "DD-PBE0": -1.97, "r²SCAN": -1.74, "PBEsol": -1.86}, "η_in_HSE06": 0.26}, {"nucleus": "¹¹⁵In", "count": 1, "place_Å": "0.14 -2.73 3.03", "from_the_nearest_atom_with_the_most_spin_Å": 4.7, "neighbours": "6 O at 2.13 to 2.24 Å", "spin_on_each_atom": {"HSE06": 0.001, "DD-PBE0": 0.001, "r²SCAN": 0.001, "PBEsol": 0.002}, "spin_in_its_sphere_in_HSE06": {"d": 0.001}, "isotropic_a_MHz": {"HSE06": -8.13, "DD-PBE0": -7.62, "r²SCAN": -15.9, "PBEsol": -12.5}, "axial_b_MHz": {"HSE06": 1.08, "DD-PBE0": 1.12, "r²SCAN": 1.53, "PBEsol": 1.88}, "principal_values_in_HSE06_MHz": [-9.34, -9.08, -5.97], "axis_of_b_in_HSE06": "0.24 -0.67 0.71", "quadrupole_coupling_eQVzz/h_MHz": {"HSE06": -88.7, "DD-PBE0": -88.6, "r²SCAN": -84.7, "PBEsol": -86.8}, "η_in_HSE06": 0.82}], "agreement_between_methods": {"about": "Each is against HSE06. The overlap is 1 − Σ|s − s′|/Σ(|s| + |s′|) over all atoms, and is 1 where their spins are the same. The counts and the mean are over the shells above that have a principal value of 5 MHz or more in HSE06, and the mean is of the changes' sizes, in the principal value whose axis lies nearest to that of HSE06's largest. DD-PBE0 has nearly HSE06's share of exact exchange in this host, so their agreement is little test.", "DD-PBE0": {"overlap_of_the_atoms'_spins": 1.0, "shells_with_the_same_sign_of_a": "8 of 8", "same_strongest_shell": true, "mean_change_in_the_largest_principal_value_percent": 2}, "r²SCAN": {"overlap_of_the_atoms'_spins": 0.94, "shells_with_the_same_sign_of_a": "8 of 8", "same_strongest_shell": true, "mean_change_in_the_largest_principal_value_percent": 36}, "PBEsol": {"overlap_of_the_atoms'_spins": 0.89, "shells_with_the_same_sign_of_a": "8 of 8", "same_strongest_shell": true, "mean_change_in_the_largest_principal_value_percent": 31}}, "host_crystal": {"space_group": "Ia-3", "primitive_cell_Å": ["5.0785 5.0785 5.0785", "5.0785 -5.0785 -5.0785", "-5.0785 5.0785 -5.0785"], "supercell_matrix": [[-1, 1, 0], [-1, -1, -2], [-1, -2, -1]], "nearest_image_Å": 14.4}, "run_times": ["a rough start in PBEsol or PBEsol+U, an HSE06 relaxation, and the couplings in HSE06 and then in the three other methods, in VASP (161 atoms): 6,652 s on 32 vCPUs (Intel Xeon)."]}